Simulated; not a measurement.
{"formula": "Ca2(AsO4)Cl", "space_group": "Pbcm", "property": "Bader charges", "method": {"name": "r²SCAN, with Bader's analysis of the density", "program": "our DFT code", "known_error": "In our tests on over 100 crystals, our DFT code's and VASP's mean charges of an element differed by 0.01 e in the median, and by about 0.3 e at most, in perchlorates, where our DFT code's match a calculation with all the electrons."}, "notes": ["A Bader charge is not an oxidation state: in a salt it's usually smaller, and in an alloy it also counts how the atoms share the space.", "Our own script averages the atoms' charges, and gives any maximum of the density on a bond between two like atoms of a non-metal or metalloid to those atoms.", "The remaining notes are on the crystal's structure and ground state.", "The gap in r²SCAN is typically 20 to 30% too narrow, by our tests."], "structure": {"cell": {"a": 6.304, "b": 7.102, "c": 11.028}, "sites": [["Ca", "4c", 0.1238, 0.25, 0], ["Ca", "4d", 0.3606, 0.5241, 0.25], ["As", "4c", 0.6275, 0.25, 0], ["O", "8e", 0.2101, 0.5667, 0.0281], ["O", "8e", 0.4676, 0.2361, 0.6231], ["Cl", "4d", 0.009, 0.8036, 0.25]], "relaxed_in": "r²SCAN", "starting_structure": "a measured one from the Crystallography Open Database"}, "values": {"mean_charges_e": {"Ca": 1.65, "As": 2.79, "O": -1.32, "Cl": -0.81}, "mean_basin_volumes_Å3": {"Ca": 12.3, "As": 7.5, "O": 15.3, "Cl": 30.1}}, "ground_state": {"method": "r²SCAN", "program": "our DFT code", "energy_above_hull_meV_per_atom": 0, "magnetic_order": "none"}, "run_times": {"this_property": ["Our DFT code, r²SCAN single point with Bader charges (32 atoms, 72 k-points): 14 s on 16 vCPUs (AMD EPYC)."]}}